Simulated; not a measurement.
{"formula": "YTiO3", "space_group": "Cc", "property": "surface energy and band edges", "of": {"face": "(1 1 0)", "terminations": ["Y2TiO6, with Ti at 0.31 Å and Ti at 1.47 Å beneath it as cut", "Y2TiO6, with Ti at 0.30 Å and Y2TiO4 at 1.74 Å beneath it as cut"]}, "method": {"name": "r²SCAN+U (U = 1.4 eV on Ti) on a slab", "program": "dft"}, "notes": ["The cut breaks 11.1 Y–O (2.23 to 2.39 Å), 5.5 Ti–O (1.94 to 2.34 Å) and 2.8 Ti–Ti (3.01 Å) bonds per nm², for the two new faces together.", "The slab's two sides differ, so its energy and stress are their means, and any pair of numbers is in the order of the terminations.", "With a U, the d or f electrons at a face may have several states, and no other was sought.", "The slab is bare and stoichiometric. A learned potential (PET-OMat) chose its cut.", "The remaining notes are on the crystal's structure and ground state.", "r²SCAN+U can choose the wrong magnetic order, or give one to a crystal that really has none.", "A U can give moments to a compound with one d electron that really has none, as it does the metal SrVO₃, and VO₂, whose ions really pair.", "With a U, an order of the d orbitals can distort a crystal far more than it really does."], "caution": "Some of these results are doubtful; see the notes after them.", "values": {"mean_surface_energy_J_per_m2": null, "ionisation_energy_eV": null, "electron_affinity_eV": null}, "structure": {"cell": {"a": 10.591, "b": 6.117, "c": 11.811, "beta": 90.35}, "sites": [["Y", "4a", 0, 0.0021, 0], ["Y", "4a", 0.1618, 0.4982, 0.4586], ["Y", "4a", 0.3275, 0.0033, 0.0019], ["Ti", "4a", 0.1846, 0.1871, 0.7336], ["Ti", "4a", 0.3304, 0.3902, 0.2338], ["Ti", "4a", 0.4692, 0.1922, 0.734], ["O", "4a", 0.0047, 0.0045, 0.7166], ["O", "4a", 0.0064, 0.345, 0.0734], ["O", "4a", 0.158, 0.492, 0.2585], ["O", "4a", 0.1631, 0.1481, 0.9036], ["O", "4a", 0.1641, 0.193, 0.5625], ["O", "4a", 0.3184, 0.3535, 0.0717], ["O", "4a", 0.3299, 0.0105, 0.2122], ["O", "4a", 0.3444, 0.3228, 0.3923], ["O", "4a", 0.4808, 0.1782, 0.8961]], "relaxed_in": "r²SCAN+U (U = 1.4 eV on Ti)", "starting_structure": "a calculated one from the Alexandria database", "slab": {"atoms": 90, "thickness_A": 15.9, "surface_cell": {"a": 6.12, "b": 11.81, "gamma": 90.3}}}, "ground_state": {"method": "r²SCAN+U", "program": "dft", "energy_above_hull_meV_per_atom": 43, "magnetic_order": "antiferromagnetic", "kind_of_order_is_decided_in_this_method": false}, "notes_on_the_results": {"notes": ["Those differ slightly, which adds to the error of any difference between the runs, and can by itself fail a check.", "As cut, the slab has an electric field inside, from a polar cut or from charge that passes between its sides, and it wasn't relaxed. Another termination of this face needn't have one. Such a field tilts a slab's levels, and makes its energy depend on its thickness. So its figures are unreliable, and none is given as a value.", "The remaining notes are on the crystal's structure and ground state.", "The crystal's relaxation began in space group P6_3cm with 30 atoms in the primitive cell, and didn't keep that symmetry.", "The crystal lies 43 meV per atom above another structure of this formula, a measured one (COD 2101923) in space group Pnma.", "The magnetic order is undecided, since the lowest states are too close to rank with confidence."], "on_the_method": {"known_error": "None applies, since it gives no value."}}, "run_times": {"this_property": ["The learned potential PET-OMat, first guess at the structure, which DFT may not use (30 atoms): 12 s on 4 vCPUs (Intel Xeon).", "The learned potential PET-OMat, screening and relaxations of candidate slabs, 7 runs: from 15 s (at most 96 atoms) to 7.9 min (at most 96 atoms, 11 faces) on 16 vCPUs (AMD EPYC), summing to 19 min.", "r²SCAN+U single point, 9 runs (spin-polarised): from 34 s (30 atoms, 99 k-points) to 46 min (90 atoms, 45 k-points, cell with vacuum) on 16 vCPUs, summing to 96 min.", "r²SCAN+U single point (180 atoms, 9 k-points, spin-polarised, cell with vacuum): 61 min on 32 vCPUs (Intel Xeon).", "r²SCAN+U single point (90 atoms, 15 k-points, spin-polarised, cell with vacuum): 1.9 h on 16 vCPUs (Intel Xeon).", "r²SCAN+U single point, with its SCF unconverged (60 atoms, 25 k-points, spin-polarised, cell with vacuum): 58 min on 16 vCPUs (Intel Xeon).", "r²SCAN+U single point, unfinished, 2 runs (spin-polarised, cell with vacuum): 2.8 h (180 atoms, 30 k-points) and 5.0 h (60 atoms, 25 k-points) on 32 vCPUs (Intel Xeon).", "r²SCAN+U relaxation in a fixed cell, 2 runs (spin-polarised): 4.0 min (30 atoms, 99 k-points, 7 steps) and 27 min (120 atoms, 6 k-points, cell with vacuum, 14 steps) on 16 vCPUs (Intel Xeon).", "r²SCAN+U single point with band energies, 2 runs (30 atoms, bands at 1 k-point, spin-polarised): 18 s (50 k-points) and 39 s (24 k-points) on 16 vCPUs.", "HSE06 single point with band energies (30 atoms, 24 k-points, bands at 4 k-points, spin-polarised): 4.0 min on 16 vCPUs (AMD EPYC).", "Together these used 367 vCPU-hours.", "These runs were for 6 cuts of its faces together."]}}